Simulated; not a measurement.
{"step": "the O vacancy + H₂ → 2 H on its cations", "site": "a vacancy of O", "place": "0.4 Å into the amorphous Al₂O₃ from interface 2, amorphous InGaZn₄O₇ over amorphous Al₂O₃", "stack": "amorphous Al₂O₃ on amorphous InGaZn₄O₇", "series": ["the reactions of one O vacancy (at O109, a vacancy of O) in a stack of amorphous Al₂O₃ on amorphous InGaZn₄O₇, by the reagent", "the step the O vacancy + H₂ → 2 H on its cations, at the O vacancy of amorphous Al₂O₃ in a stack of amorphous Al₂O₃ on amorphous InGaZn₄O₇, by its depth at interface 2, amorphous InGaZn₄O₇ over amorphous Al₂O₃"], "model": "The clean cell has 273 atoms and is 11.0 × 11.0 Å in the plane. It repeats 14 Å of amorphous InGaZn₄O₇ and 11 Å of amorphous Al₂O₃, with no vacuum. The periodic stack has 14 Å of amorphous InGaZn₄O₇ and 11 Å of amorphous Al₂O₃, with two abrupt interfaces and no hydrogen. Both glasses were melted and quenched together, with walls to keep their cations from mixing, on the learned potential NEP89, and then annealed on the learned potential PET-MAD, while a restraint kept the layers from polarising along the normal. This one was chosen from 10 that r²SCAN relaxed, by their energies, gaps, built-in fields and odd coordinations. r²SCAN aged it by keeping whichever of 490 local disturbances lowered it, and relaxed its atoms and its period at a fixed area. The disorder of so small a cell leaves a built-in field of about 0.6 V/nm in the amorphous Al₂O₃, in r²SCAN. It is one model of many possible local structures.", "method": "Plane-wave PAW DFT in our DFT code, with waves that fade out about a cutoff of 510 eV and end at 561, the one k-point (¼, ¼, ¼) and 0.01 eV of Gaussian smearing. A model of springs sketched routes for this step, with its possible partners and the sides from which they meet. A learned potential followed those, and proposed 3 routes. The meta-GGA r²SCAN took a single point at each one's top, and relaxed the ends of each, with all atoms free in a fixed lattice. It ran a climbing-image nudged elastic band of five inner images on 2 of them, and the one with about the lowest top is given, with a preference for the named bonds and for low ends. The screened hybrid HSE06 then relaxed that route's ends and band again. The values in the double range-separated hybrid HISS are single points on HSE06's structures. The values in r²SCAN+rVV10 and the GGA RPBE are single points on r²SCAN's structures. The periodic images of each stage's fitted dipole are removed by this study's own model of layered dielectrics. Every functional's start, top and end were solved with a search for lower electronic states. This is one step at one site of one model, and another mechanism can be lower. The energies have no vibrations, tunnelling or temperature.", "known_errors": "Against 10 measured activation energies of H₂'s reaction with dangling bonds and of the H's loss, with zero-point terms, HSE06 was 0.35 eV off on average (16% of their size). That missed our marks, but beat predicting no change between like cases. The others' mean misses were: HISS 0.36 eV (17%), r²SCAN 0.39 eV (18%). At the Si and Ge of a channel, its barriers counted from H₂ in the gas were on average 0.33 eV too low (21%), and its energies to free an H atom 0.48 eV too high (18%). Some of the measured barriers count from H₂ dissolved in the oxide, which could move that first error by 0.1 eV (6%) either way. Those are all in Si, SiGe, SiC or SiO₂, and no other material's, passivant's or step's energy was checked. In 162 cases drawn at random, a wider search from another seed found a top over 0.1 eV lower in r²SCAN for 11, by up to 1.05 eV (65% of its barrier). In 124 cases, VASP's r²SCAN barrier on the same structures differed by 0.01 eV on average (0.9%). A site alone was relaxed once from the clean stack's structure, with no search for lower forms. ", "notes": ["In HSE06 and r²SCAN the start's H₂ is stretched, so it is bound to the site and not free.", "In r²SCAN another route's end, with the products placed otherwise, lies 0.14 eV under this one's, so the barrier from there is that much higher.", "The two paths differ in whether Zn47–O139 changes, so some of the functionals' spread may come from that."], "conventions": "The reaction energy is the end's less the start's. Each is this route's own local minimum, with the reactants or the products side by side, and their lowest form can lie well under it. Atoms keep their numbers in the clean stack, but for added ones and the site's own H, which follow those, and z runs across the layers. Each near atom is given in one periodic image, so a bond may cross the cell's edge. An IAO charge is an atom's charge in our DFT code's intrinsic atomic orbitals.", "bonds_in_HSE06": {"broken": ["In20–Al189", "Zn47–O139", "H274–H275"], "formed": ["In20–O120", "In20–O139", "In20–O226", "In20–H274", "Al189–H274"]}, "barrier_eV": {"HSE06": 0.5, "HISS": 0.61}, "reverse_barrier_eV": {"HSE06": 1.21, "HISS": 1.44}, "reaction_energy_eV": {"HSE06": -0.71, "HISS": -0.83}, "agreement_of_the_functionals": {"spread_of_the_barrier": "0.23 eV, or 46% of HSE06's barrier", "all_give_the_reaction_energy_one_sign": true}, "paths": {"HSE06": {"distance_along_it_angstrom": [0.0, 0.7, 1.4, 2.37, 3.1, 4.0, 4.71], "uncorrected_energy_eV": [0.0, 0.04, 0.05, 0.26, 0.47, -0.55, -0.75], "lengths_angstrom": {"In20–O120": [2.78, 2.78, 2.8, 2.73, 2.57, 2.4, 2.33], "In20–O139": [2.87, 2.86, 2.82, 2.67, 2.56, 2.45, 2.33], "In20–Al189": [2.83, 2.85, 2.87, 2.99, 3.13, 3.32, 3.41], "In20–O226": [2.77, 2.86, 2.74, 2.5, 2.36, 2.21, 2.21], "In20–H274": [3.73, 3.35, 3.17, 2.61, 2.23, 1.92, 1.99], "Zn47–O139": [2.02, 2.03, 2.03, 2.05, 2.1, 2.2, 2.34], "Al169–H275": [1.85, 2.09, 2.09, 1.93, 1.72, 1.59, 1.61], "Al189–H274": [2.54, 2.67, 2.73, 2.3, 1.98, 1.75, 1.71], "H274–H275": [0.78, 0.75, 0.76, 0.78, 1.01, 2.12, 2.62]}}}, "rates": {"about": "Estimates as (kT/h) exp(−barrier/kT), with any zero-point term above, and with no entropy or tunnelling. They are for atoms that already lie as at that end, so the supply of a reactant isn't in them. A barrier under 0.15 eV has none, nor has a path with no top between its ends, or an end that is held or that lies over a dip. The isotope ratio is from the harmonic partition functions of the modes above. An error of 0.1 eV is a factor of 18 at 125 °C, and of 6 at 400 °C.", "forward at 125 °C": {"log10_per_second": {"HSE06": 8.3, "HISS": 6.9}, "spread_in_decades": 2.9, "rate_over_that_with_D_for_every_moving_H": 3.7}, "forward at 400 °C": {"log10_per_second": {"HSE06": 10.4, "HISS": 9.6}, "spread_in_decades": 1.7, "rate_over_that_with_D_for_every_moving_H": 2.4}, "reverse at 125 °C": {"log10_per_second": {"HSE06": -1.3, "HISS": -4.2}, "spread_in_decades": 5.9, "rate_over_that_with_D_for_every_moving_H": 2.2}, "reverse at 400 °C": {"log10_per_second": {"HSE06": 4.7, "HISS": 3.0}, "spread_in_decades": 3.5, "rate_over_that_with_D_for_every_moving_H": 1.7}}, "electrons_in_HSE06": {"gap of amorphous InGaZn₄O₇, eV": 2.47, "start": {"iao_charges": {"H274": 0.17, "H275": -0.08, "Al189": 0.99, "Al169": 1.3, "In20": 0.74}, "localised orbitals over the valence edge of amorphous InGaZn₄O₇": [{"eV": 1.07, "spin": "both", "filling": 1.0, "largest_shares": {"In20": 0.31, "Al189": 0.14, "O120": 0.12, "O240": 0.06}}]}, "top": {"iao_charges": {"H274": 0.0, "H275": -0.13, "Al189": 1.07, "Al169": 1.24, "In20": 0.89}, "localised orbitals over the valence edge of amorphous InGaZn₄O₇": [{"eV": 1.63, "spin": "both", "filling": 1.0, "largest_shares": {"H275": 0.19, "H274": 0.15, "In20": 0.15, "O120": 0.08}}]}, "end": {"iao_charges": {"H274": -0.26, "H275": -0.24, "Al189": 1.12, "Al169": 1.16, "In20": 1.19}, "localised orbitals over the valence edge of amorphous InGaZn₄O₇": [{"eV": 0.28, "spin": "both", "filling": 1.0, "largest_shares": {"H275": 0.28, "O129": 0.1, "O205": 0.06, "O204": 0.05}}]}}, "ends_in_HSE06": {"start": [{"atom": "H274", "bonds_angstrom": {"H275": 0.778}}, {"atom": "H275", "bonds_angstrom": {"H274": 0.778, "Al169": 1.849}, "bond_angles_degrees": [101.6]}, {"atom": "Al189", "bonds_angstrom": {"O117": 1.738, "O67": 1.762, "O205": 1.777, "In20": 2.835}, "bond_angles_degrees": [88.1, 107.2, 110.1, 111.2, 112.5, 125.9]}, {"atom": "Al169", "bonds_angstrom": {"O100": 1.718, "H275": 1.849, "O129": 1.88, "O198": 1.886, "O266": 1.961}}, {"atom": "In20", "bonds_angstrom": {"O240": 2.176, "O135": 2.217, "Al189": 2.835}, "bond_angles_degrees": [95.2, 95.8, 137.8]}], "end": [{"atom": "H274", "bonds_angstrom": {"Al189": 1.713, "In20": 1.992}, "bond_angles_degrees": [134.0]}, {"atom": "H275", "bonds_angstrom": {"Al169": 1.606}}, {"atom": "Al189", "bonds_angstrom": {"H274": 1.713, "O205": 1.737, "O117": 1.737, "O67": 1.779}, "bond_angles_degrees": [99.4, 109.7, 109.9, 110.8, 111.3, 115.1]}, {"atom": "Al169", "bonds_angstrom": {"H275": 1.606, "O100": 1.744, "O198": 1.922, "O129": 1.966, "O266": 2.128}}, {"atom": "In20", "bonds_angstrom": {"H274": 1.992, "O135": 2.198, "O240": 2.208, "O226": 2.212, "O139": 2.328, "O120": 2.334}}]}, "near_atoms_in_HSE06_angstrom": {"start": {"H275": [0.29, -0.95, -0.6], "H274": [0.74, -0.57, -0.1], "Al169": [-0.26, 0.43, -1.71], "O129": [-1.82, -0.29, -0.97], "O205": [1.95, -0.35, 0.93], "O198": [1.41, 1.23, -1.34], "Al189": [1.26, 1.04, 1.8], "Al156": [-1.57, -2.02, -0.67], "O82": [-1.43, -2.16, 1.04], "O204": [-0.26, -2.54, -1.76], "O100": [-1.03, 1.81, -2.38], "In20": [-1.37, 2.06, 1.51], "O266": [0.83, -0.46, -3.07], "Zn44": [-0.78, -1.45, 2.79], "Al170": [3.22, -0.27, -0.45], "O117": [1.86, 2.54, 1.16], "Al152": [-3.33, 0.56, -0.3], "Zn29": [2.22, -2.22, 1.57], "O264": [2.59, -1.91, -1.31], "Al172": [1.28, -2.23, -2.54], "O135": [-2.89, 2.22, -0.09], "Al195": [2.21, 0.74, -2.85], "O120": [-1.54, 0.17, 3.54], "O67": [1.57, 0.88, 3.53], "O113": [-3.88, 0.11, 1.36], "O240": [-0.78, 4.15, 1.44], "O139": [-0.52, 3.07, 4.05], "Zn50": [3.06, 2.12, 3.92], "O226": [-3.37, 3.58, 2.66], "In17": [-1.68, 4.71, 3.39], "Zn47": [1.06, 4.08, 4.8]}, "top, those over 0.1 Å from the start": {"H275": [0.0, 0.0, 0.0], "H274": [-0.34, 0.66, 0.68], "O129": [-1.96, -0.33, -1.04], "O204": [-0.23, -2.48, -1.68], "In20": [-1.61, 2.13, 1.77], "O139": [-0.59, 3.01, 3.95]}, "end, those over 0.1 Å from the start": {"H275": [0.22, -0.75, -0.5], "H274": [-0.35, 1.08, 1.29], "Al169": [-0.25, 0.37, -1.55], "O129": [-2.0, -0.3, -0.96], "O205": [2.07, -0.39, 0.95], "Al189": [1.31, 0.97, 1.71], "Al156": [-1.43, -1.94, -0.66], "In20": [-1.87, 2.18, 1.94], "Zn44": [-0.82, -1.37, 2.74], "Zn29": [2.13, -2.25, 1.49], "O120": [-1.66, 0.34, 3.36], "O67": [1.48, 0.88, 3.48], "O113": [-3.89, 0.26, 1.44], "O240": [-0.88, 4.09, 1.44], "O139": [-0.78, 2.96, 3.85], "In17": [-1.69, 4.81, 3.38]}}, "run_times": ["r²SCAN relaxation in our DFT code (273 atoms): 41 s on 16 vCPUs (AMD EPYC).", "r²SCAN single point with a search for lower states in our DFT code, 5 runs (272 to 274 atoms): 156 to 343 s each on 16 vCPUs (AMD EPYC, Intel Xeon).", "sketches of the reaction's routes from a model of springs: 5 s on 2 vCPUs (AMD EPYC).", "searches for saddles and their ends with a learned potential, and not DFT (274 atoms): 87 s on one shared H100.", "r²SCAN single point in our DFT code, 3 runs (274 atoms): 62 to 84 s each on 16 vCPUs (AMD EPYC).", "r²SCAN relaxation of a reaction's end in our DFT code, 7 runs (272 to 274 atoms): 131 to 204 s each on 16 vCPUs (AMD EPYC).", "r²SCAN elastic band in our DFT code, 2 runs (274 atoms): 1,351 to 1,430 s each on 16 vCPUs (AMD EPYC).", "HSE06 relaxation in our DFT code (273 atoms): 400 s on 16 vCPUs (AMD EPYC).", "HSE06 single point with a search for lower states in our DFT code (273 atoms): 607 s on 32 vCPUs (AMD EPYC).", "HSE06 relaxation of a reaction's end in our DFT code, 3 runs (272 to 274 atoms): 17 to 24 s each on one H200.", "HSE06 elastic band in our DFT code (274 atoms): 134 s on one H200.", "HSE06 single point with a search for lower states in our DFT code, 4 runs (272 to 274 atoms): 36 to 42 s each on one H200.", "HISS single point with a search for lower states in our DFT code, 3 runs (274 atoms): 63 to 71 s each on one H200.", "HISS single point with a search for lower states in our DFT code (273 atoms): 625 s on 32 vCPUs (AMD EPYC).", "HISS single point with a search for lower states in our DFT code (272 atoms): 59 s on one H100.", "RPBE single point with a search for lower states in our DFT code, 5 runs (272 to 274 atoms): 110 to 174 s each on 16 vCPUs (AMD EPYC).", "r²SCAN+rVV10 single point with a search for lower states in our DFT code, 5 runs (272 to 274 atoms): 175 to 217 s each on 16 vCPUs (AMD EPYC).", "r²SCAN displacements of hydrogen in our DFT code, 3 runs (274 atoms): 448 to 478 s each on 16 vCPUs (AMD EPYC)."]}